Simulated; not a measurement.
{"material": "amorphous Ge₁₅Se₆₈Te₁₇", "family": "selector and phase-change alloys", "design": {"base": "Se", "second": "Te", "second_percent": 17, "third": "Ge", "third_percent": 15, "fourth": null, "fourth_percent": 0}, "nominal_atomic_percent": {"Ge": 15.0, "Se": 68.0, "Te": 17.0}, "method": "One cell of this glass, which learned potentials quenched from the melt and DFT then relaxed. One cell's values scatter about the glass's. The melts were cooled under a load, which was chosen to bring six trial glasses near their measured densities. So fast a quench leaves more disorder than a real glass has, and the composition may really crystallise or unmix. VASP then calculated the cells in r²SCAN+rVV10 at one k-point, without spin. A cell counts as relaxed if no force is over 0.15 eV/Å. A learned potential proposes how the ions follow a strain or a field, and directions in which it slides are pinned. That can leave one cell's modulus a fifth too high. The moduli are Voigt's averages, an upper bound. Neighbours are counted within 0.4 Å of the sum of their covalent radii but not across four-membered rings, and their means are over the atoms. The mean bond length averages each kind of bond's median. The formation energy is from the elements' crystals and molecules, whose runs had their own cutoff and k-meshes, with no correction. The electrons' responses are plain r²SCAN's. The spectrum is of independent electrons on a finer mesh, with the empty bands raised by HSE06's shift. Tauc's line is fitted where α is 100,000 to 400,000 per cm. The index is at 1550 nm, from that spectrum alone. The index leaves out the defects' absorption, below the Tauc gap or under 0.25 eV in r²SCAN. A nearly gapless cell's index can be a fifth from the others'.", "check_against_measurements": {"summary": "Against measurements on chalcogenide films and glasses, this method's mean error, and its root-mean-square error in a change, were: density 3% low and 4% (32 cases, and 1 with no value); Young's modulus 14% low and 20% (32 cases); index 7% high and 11% (18 cases); dielectric constant κ 4% high and 24% (8 cases, and 2 with no value); Tauc gap 22% low and 29% (27 cases). Over amorphous materials of all sorts, they were 1% high and 2% for 50 bond lengths, and 1% high and 13% for 53 coordination numbers. Between like materials the Tauc gap did no better than predicting no change. There were too few cases to judge dielectric constant κ. No formation energy or thermal conductivity was compared.", "properties": {"density": {"bar": "met", "least_change_taken_as_resolved": "10%"}, "Young's modulus": {"bar": "missed, with an error in a change of 20%, against a bar of 13% and 44% for predicting no change", "least_change_taken_as_resolved": "22%"}, "refractive index": {"bar": "missed, with an error in a change of 11%, against a bar of 3.5% and 22% for predicting no change", "least_change_taken_as_resolved": "13%"}, "mean bond length": {"bar": "missed, with an error in a change of 2.7% among films, against a bar of 2% and 22% for predicting no change", "least_change_taken_as_resolved": "4%"}, "mean coordination number": {"bar": "missed, with an error in a change of 13% (15% among films), against a bar of 10% and 69% for predicting no change", "least_change_taken_as_resolved": "17%"}}, "failed": {"Tauc gap, between like materials": "an error in a change of 29%, against a bar of 9% and 24% for predicting no change"}}, "atoms_in_the_cell": {"Ge": 15, "Se": 68, "Te": 17}, "density_g_per_cm3": 4.554, "youngs_modulus_gpa": 15.848, "mean_coordination": 2.34, "mean_bond_length_angstrom": 2.444, "formation_energy_ev_per_atom": -0.053, "static_dielectric_constant": 11.421, "refractive_index": 2.844, "tauc_gap_ev": 1.341, "bulk_modulus_gpa": 12.214, "shear_modulus_gpa": 6.172, "electronic_dielectric_constant": 7.826, "hse06_gap_between_levels_at_gamma_ev": 1.595, "failures": [], "structure_from_the_learned_potential": {"cubic_cell_side_angstrom": 14.599, "positions_angstrom": {"Ge": [[5.948, 11.508, 1.271], [7.135, 10.223, 4.422], [7.347, 1.073, 12.547], [7.575, 13.878, 10.256], [13.666, 0.993, 13.981], [4.884, 2.042, 0.461], [3.322, 13.67, 2.032], [3.152, 8.614, 7.055], [12.264, 6.609, 8.344], [11.731, 8.917, 0.973], [13.641, 7.2, 3.305], [11.037, 9.696, 9.205], [8.662, 2.734, 9.526], [5.015, 5.703, 14.558], [12.748, 4.851, 5.879]], "Se": [[7.078, 1.146, 0.283], [13.992, 9.782, 0.995], [12.388, 13.991, 4.598], [7.981, 2.887, 5.545], [13.667, 1.348, 10.435], [10.46, 3.193, 2.123], [1.074, 9.871, 4.538], [11.427, 2.984, 5.277], [6.262, 10.68, 11.323], [10.951, 3.253, 9.144], [2.076, 3.984, 10.652], [12.258, 1.876, 12.304], [2.01, 0.263, 3.602], [4.042, 11.093, 14.502], [14.407, 5.162, 4.194], [4.295, 3.705, 13.468], [11.043, 8.494, 13.351], [11.982, 1.12, 8.824], [0.697, 2.535, 0.208], [9.968, 3.071, 14.346], [8.321, 8.39, 5.354], [0.467, 2.132, 6.114], [2.008, 10.695, 7.49], [5.44, 9.283, 7.417], [11.314, 11.349, 10.902], [2.431, 11.527, 1.544], [13.832, 4.373, 0.375], [3.753, 6.205, 1.938], [8.624, 12.098, 4.369], [1.712, 10.513, 12.346], [3.264, 0.335, 0.006], [9.194, 14.297, 11.954], [1.944, 0.581, 9.182], [9.39, 8.028, 9.669], [5.004, 7.631, 13.242], [10.757, 6.186, 10.169], [5.605, 14.594, 11.363], [10.749, 12.932, 7.846], [7.642, 4.553, 8.358], [7.761, 3.246, 11.683], [0.591, 7.786, 1.62], [12.426, 0.133, 1.192], [13.614, 8.839, 5.052], [14.56, 4.891, 11.188], [11.17, 6.607, 6.219], [5.393, 11.029, 5.851], [10.072, 10.723, 7.275], [11.488, 7.003, 2.339], [10.629, 5.166, 13.712], [5.523, 13.248, 2.862], [9.793, 1.055, 2.779], [7.62, 12.329, 14.398], [2.735, 8.236, 4.725], [3.521, 11.624, 9.094], [7.249, 5.48, 0.842], [0.071, 13.521, 13.32], [4.936, 2.854, 2.699], [13.836, 4.887, 7.989], [2.747, 6.652, 8.201], [7.811, 10.408, 13.063], [2.953, 4.089, 2.544], [7.668, 1.296, 3.82], [7.458, 11.623, 9.523], [10.303, 10.686, 1.575], [13.167, 8.751, 8.786], [8.126, 0.685, 8.407], [6.435, 9.44, 2.31], [2.204, 1.724, 11.235]], "Te": [[12.539, 12.434, 14.378], [13.527, 1.812, 4.281], [8.051, 5.052, 4.196], [5.302, 3.803, 9.111], [13.205, 12.686, 8.406], [0.32, 6.136, 13.404], [8.421, 6.599, 13.494], [5.064, 1.043, 6.19], [10.754, 10.71, 4.147], [6.354, 6.736, 5.644], [12.958, 10.061, 12.406], [1.48, 8.379, 11.054], [3.971, 3.576, 6.75], [2.935, 14.023, 5.854], [14.171, 12.734, 5.775], [1.851, 12.764, 10.606], [3.969, 7.173, 10.732]]}}, "structure_relaxed_by_dft": {"cubic_cell_side_angstrom": 14.654, "positions_angstrom": {"Ge": [[6.032, 11.489, 1.513], [7.256, 10.285, 4.665], [7.333, 1.198, 12.772], [7.612, 13.968, 10.497], [13.965, 0.859, 14.121], [4.844, 2.129, 0.528], [3.418, 13.745, 2.142], [3.124, 8.852, 6.9], [12.306, 6.637, 8.349], [11.81, 8.86, 0.941], [13.598, 7.09, 3.371], [11.133, 9.787, 9.24], [8.613, 2.729, 9.666], [5.261, 5.746, 14.21], [12.699, 4.769, 5.94]], "Se": [[7.112, 1.388, 0.456], [14.09, 9.655, 1.043], [12.323, 13.985, 4.592], [7.99, 2.976, 5.586], [13.17, 0.295, 10.714], [10.466, 3.174, 2.116], [0.982, 9.871, 4.38], [11.33, 2.896, 5.455], [6.035, 10.886, 11.436], [10.992, 3.226, 9.545], [1.986, 4.07, 10.568], [12.968, 2.069, 12.236], [2.081, 0.361, 3.611], [4.108, 10.922, 0.221], [14.318, 4.998, 4.197], [4.31, 3.661, 13.451], [11.112, 8.537, 13.339], [12.037, 1.326, 8.761], [0.856, 2.413, 0.397], [10.212, 2.934, 14.357], [8.353, 8.517, 5.793], [0.371, 2.042, 6.018], [1.869, 10.898, 7.326], [5.343, 9.396, 7.598], [11.478, 11.397, 10.99], [2.468, 11.608, 1.751], [13.875, 4.14, 0.266], [4.066, 6.551, 1.483], [8.745, 12.16, 4.445], [2.561, 10.351, 12.284], [3.405, 0.255, 0.049], [9.214, 14.486, 12.195], [0.823, 0.611, 9.695], [9.464, 8.102, 9.589], [5.439, 7.286, 12.512], [10.832, 6.297, 10.216], [5.632, 0.008, 11.605], [10.913, 13.12, 7.994], [7.79, 4.579, 8.38], [7.657, 3.326, 11.751], [0.533, 7.592, 1.691], [12.401, 0.131, 1.046], [13.775, 8.657, 5.176], [14.65, 5.149, 11.178], [11.159, 6.565, 6.247], [5.509, 11.176, 6.043], [10.124, 10.936, 7.395], [11.432, 7.02, 2.361], [10.936, 4.994, 13.703], [5.613, 13.293, 3.011], [9.785, 1.082, 2.865], [7.58, 12.299, 14.556], [2.893, 8.528, 4.541], [3.331, 12.06, 8.797], [7.445, 5.563, 0.62], [0.179, 13.416, 13.425], [4.636, 3.126, 2.69], [13.843, 4.863, 8.019], [2.364, 6.857, 7.817], [7.435, 10.349, 13.234], [2.918, 4.618, 2.122], [7.624, 1.397, 3.874], [7.507, 11.704, 9.784], [10.445, 10.733, 1.5], [13.23, 8.792, 8.764], [8.108, 0.667, 8.585], [6.615, 9.435, 2.554], [1.841, 1.829, 11.336]], "Te": [[12.628, 12.36, 14.498], [13.38, 1.765, 4.277], [7.857, 5.081, 4.069], [5.331, 4.126, 8.972], [13.383, 12.634, 8.323], [0.356, 6.047, 13.546], [8.795, 6.53, 13.362], [5.099, 1.131, 6.091], [10.84, 10.789, 4.074], [6.418, 6.819, 5.657], [13.106, 10.082, 12.438], [1.464, 8.298, 11.279], [4.108, 3.7, 6.575], [2.915, 14.184, 5.898], [14.244, 12.819, 5.635], [1.872, 12.387, 10.848], [3.695, 7.03, 10.175]]}}, "run_times": ["melt and quench on a learned NEP in LAMMPS, and an anneal on PET-MAD-S 1.6, 6 runs (100 atoms): 635 to 1,607 s each on 4 vCPUs (AMD EPYC, Intel Xeon).", "r²SCAN+rVV10 relaxation in VASP, 6 runs (100 atoms): 881 to 2,766 s each on 16 vCPUs (AMD EPYC).", "r²SCAN response to a field in VASP, 4 runs (100 atoms): 2,688 to 4,163 s each on 16 vCPUs (AMD EPYC).", "r²SCAN+rVV10 force constants in VASP, 4 runs (100 atoms): 516 to 1,715 s each on 16 vCPUs (AMD EPYC, Intel Xeon).", "r²SCAN+rVV10 elastic constants in VASP, 6 runs (100 atoms): 985 to 2,025 s each on 16 vCPUs (AMD EPYC).", "HSE06 levels in VASP, 4 runs (100 atoms): 237 to 325 s each on 16 vCPUs (AMD EPYC).", "r²SCAN optical spectrum in VASP, 4 runs (100 atoms): 636 to 1,397 s each on 16 vCPUs (AMD EPYC)."]}